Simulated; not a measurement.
{"formula": "Co5MnS8", "space_group": "F-43m", "property": "band gap and magnetic moments under pressure", "method": {"name": "r²SCAN, from cells of slightly less and more volume with the shape and atoms relaxed, at 0 K", "program": "dft", "known_error": "In our tests of r²SCAN on nine mostly stiff crystals without moments, the gap's dE/d ln V was on average 1.0 eV from the measured one and its dE/dP 7 meV per GPa, though a soft crystal's error per GPa can be many times that, and those tests say nothing of a magnet's slopes."}, "notes": ["The remaining notes are on the crystal's structure and ground state.", "r²SCAN's large moments can open a gap in a chalcogenide or pnictide of Fe, Co or Ni that is really a metal, as FeSe is, though a real gap may also be over twice as wide.", "r²SCAN can choose the wrong magnetic order, or give one to a crystal that really has none."], "structure": {"cell": {"a": 9.547}, "sites": [["Co", "4a", 0, 0, 0], ["Co", "16e", 0.6252, 0.6252, 0.6252], ["Mn", "4c", 0.25, 0.25, 0.25], ["S", "16e", 0.3898, 0.3898, 0.3898], ["S", "16e", 0.8626, 0.8626, 0.8626]], "relaxed_in": "r²SCAN", "starting_structure": "a calculated one from the Alexandria database"}, "values": {"gap_slope_with_pressure_meV_per_GPa": -23.1, "gap_slope_with_log_volume_eV": 2.44, "least_direct_gap_slope_with_log_volume_eV": 2.63, "log_moment_slope_with_log_volume": 0.62, "hydrostatic_bulk_modulus_GPa": 106}, "ground_state": {"method": "r²SCAN", "program": "dft", "energy_above_hull_meV_per_atom": 9, "band_gap_eV": 0.51, "magnetic_order": "ferrimagnetic"}, "notes_on_the_results": {"notes": ["With 2% less and more volume (steps of 0.02 in ln V), and the shape and atoms relaxed, in the same magnetic order, the pressure changes by +2.20 and −2.03 GPa, which is a bulk modulus of 106 GPa.", "The r²SCAN gap changes by −50 meV when squeezed and by +47 meV when stretched, so dE/d ln V is 2.44 eV and dE/dP is −23.1 meV per GPa.", "The least direct gap changes by −55 meV when squeezed and by +51 meV when stretched, so its dE/d ln V is 2.63 eV and its dE/dP is −24.8 meV per GPa.", "The integral of the spin density's size, which is 0.53 μB per atom, changes by −1.31% when squeezed and by +1.17% when stretched, so d ln m/d ln V is 0.62. The net moment doesn't change."]}, "run_times": {"this_property": ["r²SCAN relaxation in a fixed cell, 3 runs (14 atoms, 6×6×6 k-mesh, spin-polarised): from 10 s (1 step) to 16 s (3 steps) on 16 vCPUs (AMD EPYC), summing to 41 s.", "r²SCAN single point with band energies, 3 runs (14 atoms, 6×6×6 k-mesh, bands at 24 k-points, spin-polarised): 12 to 13 s each on 16 vCPUs (AMD EPYC), summing to 38 s.", "Together these used 21 vCPU-minutes."]}}